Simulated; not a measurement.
{"film": "amorphous In–Ga–Zn oxide (In:Ga:Zn = 2:1:2)", "defect": "two H in an oxygen vacancy", "method": "Plane-wave PAW DFT in VASP 6.6.1, with the potentials In_d, Ga_d_GW, Zn, O and H, at 450 eV, in a periodic amorphous cell of about 72 metal atoms, made self-consistent at the one k-point (¼, ¼, ¼). Each run begins with a rough one in PBEsol, which in a charged cell gives a BRMIX warning, as it starts from neutral atoms. Every run is a single point at a structure that r²SCAN relaxed in our DFT code, in a cell that a learned potential had quenched. A defect's structure is a minimum from a search about one site. It needn't be the lowest there, nor its charge the stable one. The cell has one defect for about 100 O, and a uniform background cancels any charge. Its O are matched to the perfect film's by the least movement, which also names any vacant site, and a distance from the defect is from the nearest of that site and its H. r²SCAN and LAK are meta-GGAs, and HSE06 is a screened hybrid. A quadrupole coupling, as NMR sees it, is C_Q = eQV_zz/h, where V_zz is the largest principal value in size of the electric field gradient at the nucleus, with the atoms at rest and no spin. η is that tensor's asymmetry, from 0 to 1, and near 1 the sign of C_Q means little. Q is 2.85783 for ²H, −25.58 for ¹⁷O, 772 for ¹¹⁵In, 107 for ⁷¹Ga and 122 for ⁶⁷Zn, in mb (Pyykkö, Mol. Phys. 116, 1328, 2018), the last good to 8%. The cores are frozen, so their polarisation is left out. The atoms described are any H, any hydroxyl's O, the nearest metal to any H on metal and, where electrons are trapped, the nearby metal or pair of metals whose spheres gain most s electrons in r²SCAN. Beside an H, those must also match the metals that hold the electrons in our DFT code. If that leaves no O or no metal, the most changed one is added, which is that within 4 Å whose 1s level the defect moves most, up or down. In, Ga and Zn count as bonded to O within 2.65, 2.35 and 2.5 Å, and to H within 2.45, 2.2 and 2.25, and H to O within 1.3.", "film's_making": "The film is modelled by 7 cubic, periodic and stoichiometric cells of 161 atoms, with no surface and no hydrogen of their own. A learned potential cooled each from a melt, at 10 K/ps from 1,900 to 700 K, at no pressure. 1 more of this film's cells was dropped for beginning to crystallise. r²SCAN relaxed the cells to zero pressure, though a cube keeps a shear stress of about 1 GPa, and aged them: it put a vacancy (neutral, and +2) or a proton at each O, or a hydride beside each metal atom, relaxed, undid that and relaxed again, and kept any form that was over 0.04 eV lower with no O–O or metal–metal bond. A wider search can still find lower ones. A sputtered or ALD film isn't made so, and its structure may differ.", "known_errors": "Against PySCF's r²SCAN with all electrons in 11 small molecules, the gradients at In, Ga and Zn were on average 10 to 12% too small with the usual potentials, and 2 to 4% with semicore ones, which free the next s and p shells. With either they were about 4% too small at O, and 3% too large at H. In four cells of amorphous InGaZnO₄, semicore potentials raised In's by 10%, Ga's by 9% and Zn's by 4%. No value here is corrected for that. In five defects' cells with the usual potentials, a cutoff of 600 eV or four k-points moved an element's in r²SCAN by under 1% on average. No larger cell was tried, and no second code has repeated a film.", "lab_check": "Against seven measured couplings of Zn, Ga and O in crystalline oxides and hydroxides, r²SCAN's median miss was 20%, which misses our bar of 15%, LAK's 20% and HSE06's 18%. r²SCAN's were 20 to 26% too small at three Ga, 43% at the one Zn, and up to 17% too large at three O. With semicore potentials, which we tried afterwards, its median miss was 18%. We found none at In or H, or in a film.", "series": "Quadrupole couplings: pairs of H in oxygen vacancies in amorphous In–Ga–Zn oxide (In:Ga:Zn = 2:1:2)", "cell": {"name": "cell 7, site 105", "atoms_with_no_defect": "In28 Ga14 Zn28 O91", "side_Å": 12.69, "film's_density_g/cm³": 6.03}, "charge": "0", "hydrogen_is": "two H on metals", "metals_about_the_vacant_site_in_the_perfect_film": "In2Zn", "atoms_within_4_Å_of_the_defect_or_described_below,_by_their_numbers_in_this_cell,_xyz_in_Å": "the vacant site: -0.07 0.12 0.45; H 160: 0.00 0.00 0.00; H 161: -0.84 2.18 1.41; Zn 59: -0.53 3.67 1.95; Zn 54: -0.35 1.99 -0.16; In 3: -1.45 -0.74 -0.87; O 127: -2.89 1.60 2.65; O 102: -2.10 1.31 -0.91; Zn 42: -1.79 0.09 2.73; O 153: -2.66 -0.60 1.09; O 76: 1.26 3.66 2.46; O 145: 1.71 2.20 -0.14; O 84: 0.13 -2.43 -1.46; O 157: 1.81 -2.05 0.95; In 23: -3.55 1.41 0.62; O 80: -0.44 -0.26 -2.92; O 81: -1.22 3.90 3.83; In 0: 2.97 0.40 -0.12; O 151: -0.33 -0.88 3.30; Ga 36: 1.08 -1.23 -2.57; O 128: -0.59 3.56 -1.48; O 123: 2.49 -0.16 -2.04; O 82: -0.70 5.38 1.06; O 96: -3.57 3.45 0.09; Zn 45: 0.57 -2.43 2.53; Ga 38: -2.91 2.94 3.95; Ga 33: 2.63 2.92 1.58; Ga 39: 0.98 -3.52 -0.13; O 154: -3.18 -1.49 -1.65; In 7: -3.15 5.31 1.00; O 125: 3.43 1.23 1.81; O 143: -3.52 4.62 2.97; Zn 56: -2.46 2.72 -2.20", "about_this_form": ["The film doesn't go back once this defect is undone, so its changes include a lasting rearrangement."], "nuclei": [{"nucleus": "²H of atom 160", "is": "an H on metal", "neighbours_(and_how_many_O_each_metal_has)": "In at 1.85 Å (5 O), Zn at 2.03 Å (3 O); nearest O at 2.63 and 2.79 Å", "C_Q_MHz": {"r²SCAN": 0.036, "LAK": 0.038, "HSE06": 0.037}, "η": {"r²SCAN": 0.42, "LAK": 0.41, "HSE06": 0.44}}, {"nucleus": "²H of atom 161", "is": "an H on metal", "neighbours_(and_how_many_O_each_metal_has)": "Zn at 1.62 Å (3 O), Zn at 1.66 Å (3 O); nearest O at 2.46 and 2.78 Å", "C_Q_MHz": {"r²SCAN": 0.058, "LAK": 0.059, "HSE06": 0.059}, "η": {"r²SCAN": 0.77, "LAK": 0.77, "HSE06": 0.78}}, {"nucleus": "¹⁷O of atom 143", "is": "the most changed O within 4 Å", "neighbours_(and_how_many_O_each_metal_has)": "Zn at 1.96 Å (4 O), Ga at 2.04 Å (5 O), In at 2.11 Å (6 O), Zn at 2.24 Å (5 O)", "from_the_defect_Å": 3.94, "in_the_perfect_film": "Zn at 1.94 Å (4 O), Zn at 2.03 Å (4 O), In at 2.08 Å (6 O)", "moved_from_there_Å": 0.81, "in_the_perfect_film_in_r²SCAN": {"C_Q_MHz": -2.95, "η": 0.56}, "C_Q_MHz": {"r²SCAN": 3.08, "LAK": 2.85, "HSE06": 3.25}, "η": {"r²SCAN": 0.64, "LAK": 0.66, "HSE06": 0.67}}, {"nucleus": "¹¹⁵In of atom 3", "is": "the nearest metal to an H on metal", "neighbours": "O at 2.04, 2.15, 2.30, 2.34 and 2.39 Å; H at 1.85 Å; nearest metal Zn at 3.03 Å", "from_the_defect_Å": 1.85, "in_the_perfect_film": "O at 2.05, 2.09, 2.15, 2.25, 2.40 and 2.48 Å; nearest metal Ga at 3.10 Å", "moved_from_there_Å": 0.14, "in_the_perfect_film_in_r²SCAN": {"C_Q_MHz": -308, "η": 0.21}, "C_Q_MHz": {"r²SCAN": -386, "LAK": -385, "HSE06": -410}, "η": {"r²SCAN": 0.45, "LAK": 0.44, "HSE06": 0.44}}, {"nucleus": "⁶⁷Zn of atom 59", "is": "the nearest metal to an H on metal", "neighbours": "O at 1.87, 1.94 and 2.01 Å; H at 1.62 Å; nearest metal Zn at 2.70 Å", "from_the_defect_Å": 1.62, "in_the_perfect_film": "O at 1.86, 1.90, 1.99 and 2.02 Å; nearest metal Zn at 2.71 Å", "moved_from_there_Å": 0.41, "in_the_perfect_film_in_r²SCAN": {"C_Q_MHz": 29.7, "η": 0.18}, "C_Q_MHz": {"r²SCAN": 12.1, "LAK": 12.2, "HSE06": 12.7}, "η": {"r²SCAN": 0.17, "LAK": 0.22, "HSE06": 0.23}}], "other_atoms_within_4_Å": {"columns": "the atom (and its neighbours), its distance from the defect in Å, C_Q in MHz in the perfect film in r²SCAN, the same here in r²SCAN, LAK and HSE06, and η here in r²SCAN", "rows": ["Zn 54 (3 O and 2 H, was 4 O) 1.66 -18.6 15.1 15.4 15.5 0.56", "O 127 (InGaZn, was InGaZn2) 2.46 -1.76 5.74 5.43 5.90 0.19", "O 102 (In2Zn2) 2.63 -1.71 1.45 1.41 1.53 0.56", "Zn 42 (3 O, was 4 O) 2.65 18.8 46.3 46.8 47.6 0.77", "O 153 (In2GaZn) 2.76 -3.16 -2.38 -2.24 -2.51 0.06", "O 76 (InGaZn) 2.78 5.30 4.13 3.73 4.41 0.82", "O 145 (In2GaZn) 2.79 -2.19 -2.12 -2.02 -2.29 0.26", "O 84 (In2Ga2) 2.84 1.93 2.11 2.04 2.15 0.80", "O 157 (Ga2Zn, was InGa2Zn) 2.90 -1.93 -3.46 -3.25 -3.63 0.36", "In 23 (5 O) 2.93 316 -66 -66 -69 0.56", "O 80 (InGaZn2) 2.97 1.65 -1.72 -1.65 1.80 0.99", "O 81 (InGaZn2) 2.99 2.22 -1.22 -1.13 -1.31 0.65", "In 0 (5 O) 3.00 127 383 379 403 0.43", "O 151 (InZn2) 3.03 5.00 5.40 4.96 5.61 0.26", "Ga 36 (4 O) 3.05 15.2 11.3 11.3 11.8 0.62", "O 128 (In2Zn2) 3.22 -2.37 3.20 2.96 3.39 0.03", "O 123 (In2Ga) 3.22 5.66 5.96 5.55 6.23 0.49", "O 82 (In2Zn2) 3.22 4.26 3.73 3.54 3.80 0.69", "O 96 (In2Zn) 3.29 -4.00 -3.22 2.99 -3.47 0.99", "Zn 45 (4 O) 3.35 -19.3 -15.0 -15.2 -15.8 0.93", "Ga 38 (5 O, was 4 O) 3.36 33.0 -12.9 -13.0 -13.2 0.79", "Ga 33 (5 O) 3.56 -14.5 -23.2 -23.3 -24.1 0.68", "Ga 39 (5 O) 3.65 -18.4 -13.9 -14.2 -14.7 0.30", "O 154 (InZn2) 3.88 5.08 4.60 4.34 4.80 0.79", "In 7 (6 O) 3.91 -228 334 333 350 0.44", "O 125 (In2GaZn) 3.91 2.82 -1.73 -1.59 -1.79 0.69", "Zn 56 (4 O, was 5 O) 3.99 -19.2 -25.2 -25.7 -26.1 0.39"]}, "run_times": ["r²SCAN ground state, with core levels and field gradients, in VASP, 2 runs (161 to 162 atoms): 686 to 812 s each on 16 vCPUs (AMD EPYC, Intel Xeon).", "LAK ground state, with core levels and field gradients, in VASP (162 atoms): 688 s on 16 vCPUs (Intel Xeon).", "HSE06 ground state, with core levels and field gradients, in VASP (162 atoms): 2,881 s on 16 vCPUs (AMD EPYC)."]}